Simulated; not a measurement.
{"formula": "NaLi2PuBr6", "space_group": "R3", "property": "relaxed structure and formation energy", "method": {"name": "r²SCAN+rVV10", "program": "dft", "known_error": "On compounds of Pa to Cm in our tests, with or without rVV10, it missed over 50 measured formation enthalpies by 0.07 to 0.08 eV per atom and 147 volumes by 2.2% on average."}, "notes": ["A learned potential took the relaxation's first steps, and DFT finished it. No distortion of lower symmetry was looked for, except any that an order of spins or orbitals brings, so the crystal may be unstable against one.", "The values with spin–orbit coupling rest on a further run, with no atom moved and the spins started along c. All the others leave it out. With Pa to Cm we haven't tested the coupling's effect on the formation energy against measurement, and it can differ much between functionals and between programs.", "The hull is built from a list of measured and predicted phases of these elements, in the same method. Most of those were relaxed by a learned potential and then loosely by DFT, which in a few left the potential's cell as it was.", "In our tests the cohesive energies of Th to Cm missed by up to 1 eV per atom.", "The density takes Pu's mass number as 244.", "A label such as Li1 counts that element's sites, in the structure's order.", "The formation energy is relative to bcc Na, bcc Li, distorted δ-Pu (not its usual form, antiferromagnetic in r²SCAN+rVV10, unlike the real metal) and solid Br₂.", "Our list of phases has no other structure of this formula, so none was compared.", "A partly filled 5f shell has several states in r²SCAN, and a calculation can end in one that is up to 0.1 eV per atom above the lowest, with another gap and another ranking of the magnetic orders.", "The moments on plutonium are the spins alone, without the orbital moment, which opposes the spin and is usually as large or larger. The real moments on plutonium, and their order, may be quite different, or they may vanish. With five 5f electrons plutonium's real moment is about 1 μB at most, and with six it is zero, so a larger spin here doesn't mean a larger real moment.", "Plutonium has no stable isotope, so this crystal is radioactive.", "With spin–orbit coupling a gap in r²SCAN+rVV10 is usually too narrow, so it needn't be nearer the real one than the gap without.", "r²SCAN+rVV10 can choose the wrong magnetic order, or give one to a crystal that really has none."], "caution": "Some of these results are doubtful; see the notes after them.", "values": {"formation_energy_eV_per_atom": -1.801, "energy_above_hull_meV_per_atom": 28, "cohesive_energy_eV_per_atom": 3.5, "band_gap_eV": 1.11, "gap_is_direct": true, "least_direct_gap_eV": 1.11, "density_g_per_cm3": 4.58, "volume_Å3_per_atom": 27.56, "magnetic_order": "ferromagnetic", "kind_of_order_is_decided_in_this_method": false, "net_moment_μB_per_formula_unit": 5.0, "formation_energy_with_spin_orbit_eV_per_atom": -1.787, "band_gap_with_spin_orbit_eV": 0.96, "dimensions_of_bonding": 3, "is_polar": true, "nearest_neighbours_Å": {"Li–Br": 2.67, "Pu–Br": 2.87, "Na–Br": 2.88}, "neighbours": {"Na": "6 Br (3 at 2.88 and 3 at 2.98 Å) [NaBr₆ octahedron, angles 80 to 103°]", "Li1": "6 Br (3 at 2.67 and 3 at 2.85 Å) [LiBr₆ octahedron, angles 85 to 94°]", "Li2": "6 Br (3 at 2.67 and 3 at 2.87 Å) [LiBr₆ octahedron, angles 83 to 97°]", "Pu": "6 Br (3 at 2.87 and 3 at 2.88 Å) [PuBr₆ octahedron, angles 83 to 100°]", "Br1": "2 Li at 2.67 and 2.85 Å, 1 Pu at 2.87 Å and 1 Na at 2.98 Å", "Br2": "2 Li at 2.67 and 2.87 Å, 1 Na at 2.88 Å and 1 Pu at 2.88 Å"}, "shortest_distances_of_other_pairs_Å": {"Li–Pu": 3.71, "Na–Li": 3.77}, "lowest_mixture_of_other_formulas": [{"formula": "LiBr", "space_group": "Fm-3m", "share_of_atoms": 0.4, "formation_energy_eV_per_atom": -1.736, "structure_is_from": "the Materials Project"}, {"formula": "PuBr3", "space_group": "C2/m", "share_of_atoms": 0.4, "formation_energy_eV_per_atom": -1.936, "structure_is_from": "the Materials Project"}, {"formula": "NaBr", "space_group": "Fm-3m", "share_of_atoms": 0.2, "formation_energy_eV_per_atom": -1.8, "structure_is_from": "the Materials Project"}], "energy_above_that_mixture_meV_per_atom": 28}, "structure": {"cell": {"a": 7.039, "c": 19.263}, "sites": [["Na", "3a", 0, 0, 0], ["Li", "3a", 0, 0, 0.1957], ["Li", "3a", 0, 0, 0.6996], ["Pu", "3a", 0, 0, 0.5067], ["Br", "9b", 0.0298, 0.3407, 0.7699], ["Br", "9b", 0.0396, 0.7008, 0.2701]], "relaxed_in": "r²SCAN+rVV10", "before_relaxation": {"source": "a calculated one from the Alexandria database", "space_group": "R3", "cell": {"a": 7.132, "c": 19.78}, "sites": [["Na", "3a", 0, 0, 0], ["Li", "3a", 0, 0, 0.1962], ["Li", "3a", 0, 0, 0.7002], ["Pu", "3a", 0, 0, 0.5086], ["Br", "9b", 0.0234, 0.3421, 0.7704], ["Br", "9b", 0.0456, 0.703, 0.2703]]}}, "notes_on_the_results": {"notes": ["Through its 6 Br, Na shares a face with 1 Li, edges with 3 Li, and corners with 3 Li and 6 Pu. Through its 6 Br, Li1 shares a face with 1 Na, edges with 3 Pu, and corners with 3 Na and 6 Li (Li–Br–Li 137 to 141°). Through its 6 Br, Li2 shares a face with 1 Pu, edges with 3 Na, and corners with 6 Li (Li–Br–Li 137 to 141°) and 3 Pu. Through its 6 Br, Pu shares a face with 1 Li, edges with 3 Li, and corners with 6 Na and 3 Li.", "The magnetic order is undecided, since the lowest states are too close to rank with confidence.", "A distortion to a lower symmetry shifts atoms by up to 0.03 Å, which is averaged out in the structure that is given. Before that averaging, Pu has 6 Br at 2.86 to 2.89 Å.", "The band gap is direct, at the zone-boundary point k = (0, 0.5, 1). Both edges of the gap belong to the majority spin. r²SCAN puts the filled 5f levels of plutonium too high and the empty ones too low, so the real gap may be much wider than r²SCAN's, as it was by 1.5 to 2 eV in our tests of three dioxides. Here k is in the reciprocal axes of the conventional cell."]}, "run_times": {"relaxation_and_ground_state": ["The learned potential PET-OMat, first guess at the structure, which DFT may not use (10 atoms): 10 s on 4 vCPUs (AMD EPYC).", "r²SCAN+rVV10 single point, 3 runs (10 atoms, spin-polarised): from 41 s (50 k-points, light settings) to 3.2 min (50 k-points) on 4 vCPUs (Intel Xeon), summing to 4.6 min.", "r²SCAN+rVV10 single point, 10 runs (spin-polarised): from 17 s (20 atoms, 25 k-points, light settings) to 9.0 min (20 atoms, 72 k-points) on 16 vCPUs (Intel Xeon), summing to 38 min.", "r²SCAN+rVV10 relaxation, 2 runs (spin-polarised): 3.1 min (10 atoms, 4×4×4 k-mesh, 6 steps) and 4.6 min (20 atoms, 18 k-points, 7 steps) on 16 vCPUs.", "r²SCAN+rVV10 single point with band energies, 3 runs (10 atoms, spin-polarised): from 1.9 min (3×3×3 k-mesh, bands at 20 k-points) to 5.1 min (168 k-points, bands at 115 k-points) on 16 vCPUs (Intel Xeon), summing to 12 min.", "r²SCAN+rVV10+SOC single point with band energies, 2 runs (10 atoms, 3×3×3 k-mesh): 4.0 min (bands at 20 k-points) and 12 min (with a search for the band edges over many further k-points) on 16 vCPUs (Intel Xeon).", "Together these used 20 vCPU-hours."]}}